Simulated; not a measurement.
{"formula": "Mg5CdO6", "space_group": "C2/m", "property": "electric field gradients and quadrupole couplings", "method": {"name": "r²SCAN", "program": "dft", "known_error": "In our tests on 74 crystals, 83 quadrupole couplings of various elements lay typically 10% from the measured ones, and within 25% four times in five, though small ones can be far off."}, "notes": ["The gradients are for atoms at rest. Vzz is the tensor's principal value of largest size. A coupling is the size of eQVzz/h, for the isotope's tabulated quadrupole moment Q (Stone, IAEA, INDC(NDS)-0833, 2021). A site's number counts its element's sites in the structure's order.", "The remaining notes are on the crystal's structure and ground state.", "The gap in r²SCAN is typically 20 to 30% too narrow, by our tests."], "structure": {"cell": {"a": 5.284, "b": 9.145, "c": 5.275, "beta": 109.63}, "sites": [["Mg", "2a", 0, 0, 0], ["Mg", "4g", 0, 0.3331, 0], ["Mg", "4h", 0, 0.1675, 0.5], ["Cd", "2d", 0, 0.5, 0.5], ["O", "4i", 0.2371, 0, 0.7657], ["O", "8j", 0.2373, 0.1761, 0.2434]], "relaxed_in": "r²SCAN", "starting_structure": "a calculated one from the Alexandria database"}, "values": {"sites": {"Mg1": {"Vzz_1e21_V_per_m2": -1.68, "asymmetry": 0.48, "Vzz_axis": "towards a neighbouring O", "isotope": "25Mg", "quadrupole_coupling_size_MHz": 8.08, "highest_NQR_line_MHz": 2.33}, "Mg2": {"Vzz_1e21_V_per_m2": 0.98, "asymmetry": 0.15, "Vzz_axis": "towards a neighbouring O", "isotope": "25Mg", "quadrupole_coupling_size_MHz": 4.71, "highest_NQR_line_MHz": 1.41}, "Mg3": {"Vzz_1e21_V_per_m2": -0.41, "asymmetry": 0.64, "Vzz_axis": "at 38° to its shortest bond (to O)", "isotope": "25Mg", "quadrupole_coupling_size_MHz": 1.98, "highest_NQR_line_MHz": 0.557}, "Cd": {"Vzz_1e21_V_per_m2": 2.05, "asymmetry": 0.56}, "O1": {"Vzz_1e21_V_per_m2": -1.17, "asymmetry": 0.79, "isotope": "17O", "quadrupole_coupling_size_MHz": 0.722, "highest_NQR_line_MHz": 0.198}, "O2": {"Vzz_1e21_V_per_m2": 1.56, "asymmetry": 0.22, "isotope": "17O", "quadrupole_coupling_size_MHz": 0.964, "highest_NQR_line_MHz": 0.286}}}, "ground_state": {"method": "r²SCAN", "program": "dft", "energy_above_hull_meV_per_atom": 55, "magnetic_order": "none"}, "run_times": {"this_property": ["r²SCAN single point with electric field gradients (12 atoms, 288 k-points): 8 s on 4 vCPUs (AMD EPYC)."]}}